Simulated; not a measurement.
{"formula": "NiPS3", "space_group": "R-3", "property": "vacancy", "of": {"defect": "P vacancy", "charge": 0}, "method": {"name": "r²SCAN+rVV10 supercell, relaxed in a fixed cell", "program": "dft", "known_error": "In 25 pure metals the vacancy's energy was 0.3 eV from the measured one on average and up to 1.1 eV off, and five vacancies other than O's in compounds with a gap were 0.2 to 1.1 eV too low; no alloy or metallic compound was checked, and of magnetic compounds only two oxides, whose O vacancies were 0.3 and 0.9 eV too high."}, "notes": ["It is in an antiferromagnetic supercell of 60 atoms that repeats every 10.9 Å.", "In the compound the chemical potential of P is at most its element's, and wherever it is lower, the vacancy costs less by as much.", "Only the neutral defect was calculated, though in a crystal with a gap a charged one may cost less.", "The remaining notes are on the crystal's structure and ground state.", "Without a U, the gap in r²SCAN+rVV10 of a compound with moments on an open d shell can be several times too narrow.", "r²SCAN+rVV10 can choose the wrong magnetic order, or give one to a crystal that really has none."], "values": {"formation_energy_with_its_atom_put_in_its_element_eV": 2.27, "the_same_with_no_atom_moved_eV": 5.74, "element_as": "black P (space group Cmce; measured enthalpies usually start from red P or else from white P, which lies higher)", "change_of_net_moment_muB": 1.0}, "structure": {"cell": {"a": 5.807, "c": 19.025}, "sites": [["Ni", "6c", 0, 0, 0.1666], ["P", "6c", 0, 0, 0.4431], ["S", "18f", 0.0001, 0.3424, 0.4198]], "relaxed_in": "r²SCAN+rVV10", "starting_structure": "a calculated one from the Open Quantum Materials Database"}, "ground_state": {"method": "r²SCAN+rVV10", "program": "dft", "energy_above_hull_meV_per_atom": 0, "magnetic_order": "antiferromagnetic"}, "notes_on_the_results": {"notes": ["Relaxing moves the nearest atoms: 3 S by 0.16 Å inwards; 1 P by 1.08 Å inwards. The distances that shorten by 0.4 Å or more, to under 3.6 Å, are 3 P–S from 3.28 to 2.23 Å, 3 S–S from 3.64 to 2.99 Å and 3 S–S from 3.64 to 3.16 Å.", "The crystal's gap in r²SCAN+rVV10 is 1.54 eV, and the vacancy leaves 3.0 electrons in it, about 0.3 eV above the valence band, and 3.0 empty states in it, about 0.9 eV above the valence band. Further empty levels lie down to about 0.2 eV under the conduction band.", "A learned potential (PET-OMat) gave DFT its first guess, and found no other low minimum by pushing the atoms around this vacancy. Five further starting structures for DFT had a new bond between two of the vacancy's anions, or one anion moved into the empty site. Those gave no clearly lower form. Also relaxed: the same site from a starting structure with bonded anions, 0.16 eV higher (its largest move is S's 1.95 Å, its shortest new contact is S–S at 2.07 Å and its highest filled level lies about 0.8 eV above the valence band); the same site from the undistorted crystal, 0.18 eV higher (its largest move is P's 1.08 Å, its shortest new contact is P–S at 2.22 Å and its highest filled level lies about 0.5 eV above the valence band); the same site from a starting structure with bonded anions, 0.38 eV higher (its largest move is S's 1.95 Å, its shortest new contact is S–S at 2.07 Å and its highest filled level lies about 1.1 eV above the valence band). A hybrid might put the form with bonded anions lowest, since a functional without exact exchange favours holes that are spread out. HSE with 34.5% exact exchange and spin–orbit coupling puts the Te–Te pair of CdTe's Cd vacancy 0.52 eV under the tetrahedral form (Kavanagh et al., arXiv:2103.00984)."]}, "run_times": {"this_property": ["The learned potential PET-OMat, relaxations of a supercell with a vacancy (59 atoms, 1 defect position): 34 s on 16 vCPUs (AMD EPYC).", "r²SCAN+rVV10 relaxation in a fixed cell, 8 runs (8 k-points, spin-polarised): from 61 s (59 atoms, 7 steps) to 2.3 min (59 atoms, 15 steps) on 16 vCPUs (AMD EPYC), summing to 12 min.", "r²SCAN+rVV10 single point, 7 runs (spin-polarised): from 10 s (20 atoms, 24 k-points) to 65 s (59 atoms, 8 k-points) on 16 vCPUs (AMD EPYC), summing to 4.5 min.", "Together these used 4.7 vCPU-hours.", "Its runs, timed or not, include those on the perfect crystal, but not any shared ones behind its element's energy."]}}